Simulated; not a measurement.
{"series": "Splitting the dimer of M(nPr)4, in the gas", "what_changes": "the central atom, M", "about": "These values are gathered from the members' own records, and the series may have further members that aren't given here. A pair of members is compared in the methods that have both. The methods disagree on it if two put it in opposite orders, each by more than any stated margin, and it's otherwise too close to tell if one is within that margin. Signs are counted likewise. A percentage is null where the mean size is within the margin. Agreement between methods doesn't show that they're right.", "quantities": [{"quantity": "the reaction's enthalpy at 298 K, in kJ/mol", "methods_and_checks": ["Single points, in Gaussian bases, on PBE0-D3(BJ) structures, with shared vibrational and spin–orbit terms. CCSD(T) is in a triple-zeta basis, with MP2's correction to quadruple zeta. A member may never have been made. The check that follows covers only the members that are marked as within it. On 20 measured enthalpies of splitting dimers (halides of Li, Na, K, Al, Ga, In, Sn and Fe, and Al2Me6), ωB97M-V is off by a mean of 5 kJ/mol (3.1%), and passes the marks that were set beforehand."], "members": [{"member": "Ti(nPr)4", "note": "The lowest dimer found is a loose pair, with no bonded bridge.", "ωB97M-V": 33.1, "PBE0-D3(BJ)": 34.5, "r²SCAN-D4": 29.6, "ωB97M(2)": 31.3}, {"member": "Zr(nPr)4", "note": "The dimer is bridged by 2 nPr.", "ωB97M-V": 73.7, "PBE0-D3(BJ)": 63.9, "r²SCAN-D4": 53.9, "ωB97M(2)": 84.4}, {"member": "Hf(nPr)4", "note": "The dimer is bridged by 2 nPr.", "ωB97M-V": 62.5, "PBE0-D3(BJ)": 51.9, "r²SCAN-D4": 45.0, "ωB97M(2)": 78.5}, {"member": "V(nPr)4", "note": "The lowest dimer found is a loose pair, with no bonded bridge. In ωB97M-V, [V(nPr)4]2 is a mixture of spins (⟨S²⟩ is 1.04, against 0.00 for a pure singlet), and its energy isn't corrected for that. In ωB97M-V the triplet of [V(nPr)4]2 is only 0 kJ/mol higher, which is too little to be sure of its spin.", "ωB97M-V": 26.4, "PBE0-D3(BJ)": 26.6, "r²SCAN-D4": 18.3, "ωB97M(2)": 23.3}], "agreement": {"margin": 4.0, "all methods": {"on_each_member's_sign": {"agree": 4, "disagree": 0}, "on_each_pair's_order": {"agree": 6, "disagree": 0}}, "PBE0-D3(BJ) against ωB97M-V": {"on_each_member's_sign": {"agree": 4, "disagree": 0}, "on_each_pair's_order": {"agree": 6, "disagree": 0}, "mean_difference": -4.7, "mean_absolute_difference_as_percent_of_the_mean_size": 11.2, "mean_absolute_difference_in_changes_between_members_as_percent_of_their_mean_size": 26.9}, "r²SCAN-D4 against ωB97M-V": {"on_each_member's_sign": {"agree": 4, "disagree": 0}, "on_each_pair's_order": {"agree": 6, "disagree": 0}, "mean_difference": -12.2, "mean_absolute_difference_as_percent_of_the_mean_size": 25.0, "mean_absolute_difference_in_changes_between_members_as_percent_of_their_mean_size": 34.0}, "ωB97M(2) against ωB97M-V": {"on_each_member's_sign": {"agree": 4, "disagree": 0}, "on_each_pair's_order": {"agree": 6, "disagree": 0}, "mean_difference": 5.45, "mean_absolute_difference_as_percent_of_the_mean_size": 16.1, "mean_absolute_difference_in_changes_between_members_as_percent_of_their_mean_size": 40.7}}}]}